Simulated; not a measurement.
{"material": "amorphous SiO₂/largely crystalline HfO₂ with an oxide layer of 50% La and 50% Lu", "family": "dipole layers between amorphous silica and largely crystalline hafnia", "design": {"dopant": "La", "codopant": "Lu", "share": 50}, "added_cations_1e14_per_cm2": {"La": 3.63, "Lu": 3.63}, "method": "Learned potentials made this structure. NEP89 quenched the two films, and PET-MAD relaxed them, and then, with every mass set to 25 u, melted the middle of the stack at 5000 K, held it at 3200 K for 4.5 ps, cooled it to 1400 K in 9 ps and then to 100 K, and relaxed it. r²SCAN at 500 eV (PAW, Γ point, dipole correction) then relaxed it for up to 12 steps, towards 0.12 eV/Å. Atoms tagged 0 stayed where the potentials put them, and those tagged 2 moved as one body. The undoped stacks' and crystalline oxides' values were calculated beforehand in the DFT code, with the same PAW files. A threshold shift is the vacuum step of a blank, which is the same stack with a layer of HfO₂, less this stack's.", "check_against_measurements": "This method missed its check: for six elements, differences between mean shifts were 0.32 V off, where 0.25 was allowed and predicting no change gives 0.44. That supports a large change's direction, and not its size. The other quantities are unchecked. No measured shift was compared for Lu.", "limits": "There is no silicon channel, gate metal or fixed charge, and the layer was put at the interface by hand. The potentials have no explicit long-range electrostatics. PET-MAD's energies favour large dipoles more than r²SCAN's do, so it probably exaggerates differences between layers. The slab's free faces can set its gap. The melt's height is fixed by an assumed volume for each oxide, which the added thickness mostly repeats.", "note": "This is one small glass. Its step scatters from glass to glass by 0.6 to 1.2 V, depending on the layer, so only the mean of many is a prediction. A state's shares are as the DFT code divides it among the atoms, and another division would give other shares.", "zero_of_the_shifts": "The blank only adds HfO₂ to HfO₂, which should shift nothing, yet its vacuum step lies 0.26 ± 0.05 V from that of the stack with no layer, for an unknown cause. So the zero of these shifts is unsure by about that much, and those from the blank were mostly more negative than the measured ones.", "threshold_shift_of_all_cells_V": {"mean": -0.413, "standard_error": 0.068, "cells": 128, "mean_from_the_stack_with_no_layer": -0.148}, "r2SCAN": {"vacuum_step_hafnia_less_silica_eV": -0.474, "slab_gap_eV": 3.625, "highest_filled_state_shares": {"O": 0.96, "Si": 0.0, "Hf": 0.04, "Lu": 0.0, "La": 0.0}, "lowest_empty_state_shares": {"O": 0.57, "Si": 0.08, "Hf": 0.08, "Lu": 0.07, "La": 0.2}, "threshold_shift_V": -1.912, "largest_force_left_eV_per_angstrom": 0.079, "dopants": {"La": {"effective_coordination_number": 5.53, "oxygen_bond_angstrom": 2.446, "share_of_its_oxygens_on_Si": 0.39, "share_of_its_oxygens_on_Hf": 0.65}, "Lu": {"effective_coordination_number": 4.5, "oxygen_bond_angstrom": 2.157, "share_of_its_oxygens_on_Si": 0.32, "share_of_its_oxygens_on_Hf": 0.74}}, "Si_O_Si_bridges": 43, "oxygens_on_one_Si": 11, "O_O_bonds": 0}, "structure_from_the_learned_potentials": {"cell_angstrom": [10.5, 10.5, 29.0], "elements": "O Si Si Si O O O Si O O O Si Si O Si O Si Si Si O Si O O Si O O O Si Si O O O O O Si O O Si O O Si O O O O Si O O Si O O O O Si O Si O O O Si Si O O Si O O O O O O O O Hf O O Hf O O O O Hf O O Hf Hf O Hf O O O Hf O Hf O O O O O Hf O Hf O O O Hf O O Hf O O Hf Hf O O Hf O O O O Hf Hf O O O O Hf O Hf O O Hf O O O Hf O O O Hf O Hf O O Hf O O O O Lu La Lu La O O La Lu O O O O La O Lu O", "tags": "11100011111001000110111001011001110001011000001100101011000001110010000121212211121221122211111221212111221211112122221122111122221211222222112111111111111111111111", "positions_angstrom": [[5.711, 4.462, 11.628], [5.001, 3.16, 10.823], [6.313, 7.471, 8.998], [1.159, 3.825, 5.811], [6.919, 7.622, 5.827], [6.469, 1.469, 6.048], [10.485, 3.934, 9.653], [10.046, 2.58, 10.432], [8.315, 0.698, 14.941], [7.432, 0.019, 10.913], [3.49, 8.004, 11.101], [8.874, 3.632, 6.137], [10.361, 4.846, 8.312], [3.455, 9.144, 13.613], [3.841, 4.795, 5.615], [1.033, 4.197, 7.398], [7.846, 0.888, 6.726], [7.385, 1.193, 9.841], [3.847, 9.309, 10.032], [4.77, 3.497, 5.216], [6.969, 5.499, 11.409], [0.301, 10.438, 13.352], [3.85, 7.739, 15.93], [8.081, 8.376, 6.711], [1.217, 0.791, 8.048], [8.525, 2.319, 10.1], [1.856, 8.238, 7.229], [0.191, 8.82, 13.448], [0.824, 10.355, 9.288], [8.982, 2.022, 6.43], [10.392, 9.069, 8.68], [8.68, 3.197, 13.908], [6.854, 6.355, 10.074], [2.571, 4.815, 15.488], [2.26, 1.358, 6.945], [3.602, 4.779, 7.214], [3.718, 9.927, 8.438], [9.233, 4.121, 12.695], [2.317, 4.683, 5.023], [0.301, 1.113, 10.338], [4.431, 9.014, 15.026], [7.567, 8.204, 8.27], [1.594, 2.268, 5.796], [10.159, 4.002, 5.185], [4.715, 6.122, 5.293], [6.066, 3.047, 6.099], [3.872, 2.686, 11.877], [5.384, 8.554, 9.736], [0.318, 7.854, 7.704], [0.245, 6.421, 8.478], [2.061, 9.865, 10.209], [8.157, 9.908, 6.17], [6.012, 2.102, 10.158], [4.162, 3.597, 8.156], [10.317, 3.06, 12.018], [8.528, 6.791, 13.591], [7.372, 3.883, 5.575], [3.384, 2.216, 7.758], [7.768, 0.681, 8.311], [3.17, 9.232, 7.062], [5.41, 7.195, 6.303], [4.125, 3.941, 9.701], [8.25, 4.514, 11.474], [2.807, 7.91, 12.557], [5.585, 6.609, 7.818], [2.811, 0.039, 6.169], [4.327, 10.429, 11.147], [9.612, 7.793, 6.583], [8.996, 4.578, 7.459], [4.389, 8.449, 6.371], [5.712, 3.369, 7.671], [1.766, 7.329, 17.857], [4.046, 10.452, 23.549], [9.322, 6.094, 19.068], [5.518, 10.454, 22.164], [0.413, 1.614, 18.536], [2.754, 8.71, 23.921], [8.039, 6.952, 21.969], [9.103, 8.613, 19.872], [9.591, 8.104, 17.096], [7.542, 3.53, 19.522], [8.042, 3.453, 21.971], [6.708, 10.348, 18.081], [4.046, 3.453, 23.551], [6.63, 5.206, 22.455], [1.599, 5.097, 20.256], [3.744, 7.402, 17.942], [5.513, 6.954, 22.162], [10.447, 1.702, 23.972], [10.447, 8.704, 23.974], [2.782, 10.275, 19.873], [7.196, 1.675, 20.303], [0.343, 4.812, 18.836], [9.626, 3.195, 19.14], [9.466, 0.218, 18.599], [2.793, 10.454, 21.963], [5.194, 8.702, 23.977], [1.392, 8.808, 20.304], [9.298, 3.453, 23.552], [1.512, 10.363, 18.207], [1.38, 5.207, 22.45], [3.996, 1.243, 19.198], [1.51, 1.57, 20.25], [6.844, 5.24, 20.301], [1.383, 1.705, 22.448], [0.262, 6.956, 22.159], [9.641, 5.574, 13.325], [6.633, 1.703, 22.457], [5.73, 3.087, 18.739], [1.669, 3.363, 18.128], [5.122, 1.029, 17.559], [0.2, 8.816, 18.649], [5.518, 3.454, 22.164], [9.161, 8.234, 13.16], [1.382, 8.706, 22.447], [0.267, 10.455, 22.158], [10.445, 5.204, 23.974], [5.192, 5.204, 23.977], [4.313, 5.529, 18.152], [2.132, 3.005, 16.113], [9.296, 6.954, 23.551], [8.044, 10.447, 21.971], [6.628, 8.746, 20.361], [6.456, 2.066, 16.448], [5.807, 4.019, 14.713], [7.823, 10.31, 19.811], [2.791, 3.456, 21.967], [9.301, 10.451, 23.55], [8.004, 5.206, 23.925], [8.007, 1.706, 23.926], [8.642, 6.179, 17.025], [2.751, 5.209, 23.921], [4.047, 8.949, 19.05], [0.041, 5.342, 16.796], [6.632, 8.704, 22.454], [2.786, 6.963, 21.965], [0.266, 3.456, 22.159], [2.754, 1.706, 23.92], [4.043, 6.955, 23.55], [5.195, 1.703, 23.977], [7.68, 7.104, 19.851], [3.925, 2.581, 16.702], [8.004, 8.703, 23.927], [6.902, 2.243, 14.57], [1.916, 2.326, 14.189], [4.467, 10.259, 16.074], [7.125, 7.274, 17.88], [5.804, 1.222, 13.371], [6.032, 9.97, 12.332], [2.437, 0.844, 12.275], [10.175, 1.58, 14.5], [3.538, 3.59, 19.734], [2.995, 6.524, 13.307], [7.189, 6.506, 12.677], [3.878, 4.431, 13.556], [5.591, 4.184, 16.92], [8.118, 6.798, 15.141], [0.401, 1.88, 16.45], [1.246, 8.305, 12.321], [7.642, 4.493, 17.559], [7.712, 9.309, 16.204], [0.653, 8.23, 14.843], [1.483, 6.64, 15.822], [5.925, 8.879, 14.387]]}, "structure_after_r2SCAN": {"cell_angstrom": [10.5, 10.5, 29.0], "elements": "O Si Si Si O O O Si O O O Si Si O Si O Si Si Si O Si O O Si O O O Si Si O O O O O Si O O Si O O Si O O O O Si O O Si O O O O Si O Si O O O Si Si O O Si O O O O O O O O Hf O O Hf O O O O Hf O O Hf Hf O Hf O O O Hf O Hf O O O O O Hf O Hf O O O Hf O O Hf O O Hf Hf O O Hf O O O O Hf Hf O O O O Hf O Hf O O Hf O O O Hf O O O Hf O Hf O O Hf O O O O Lu La Lu La O O La Lu O O O O La O Lu O", "tags": "11100011111001000110111001011001110001011000001100101011000001110010000121212211121221122211111221212111221211112122221122111122221211222222112111111111111111111111", "positions_angstrom": [[5.652, 4.392, 11.603], [4.941, 3.106, 10.8], [6.313, 7.458, 8.993], [1.159, 3.825, 5.811], [6.919, 7.622, 5.827], [6.469, 1.469, 6.048], [10.472, 3.922, 9.647], [10.01, 2.57, 10.423], [8.135, 0.549, 14.698], [7.413, 0.014, 10.907], [3.376, 7.924, 11.008], [8.874, 3.632, 6.137], [10.361, 4.846, 8.312], [3.231, 8.978, 13.528], [3.841, 4.795, 5.615], [1.033, 4.197, 7.398], [7.846, 0.888, 6.726], [7.356, 1.182, 9.835], [3.806, 9.261, 10.02], [4.77, 3.497, 5.216], [6.883, 5.439, 11.342], [0.184, 10.343, 13.182], [3.639, 7.55, 15.814], [8.081, 8.376, 6.711], [1.217, 0.791, 8.048], [8.485, 2.315, 10.096], [1.856, 8.238, 7.229], [0.037, 8.735, 13.291], [0.805, 10.365, 9.29], [8.982, 2.022, 6.43], [10.392, 9.069, 8.68], [8.478, 3.143, 13.814], [6.832, 6.29, 10.005], [2.368, 4.672, 15.407], [2.26, 1.358, 6.945], [3.602, 4.779, 7.214], [3.718, 9.927, 8.438], [9.107, 4.083, 12.658], [2.317, 4.683, 5.023], [0.259, 1.11, 10.315], [4.198, 8.848, 14.939], [7.567, 8.204, 8.27], [1.594, 2.268, 5.796], [10.159, 4.002, 5.185], [4.715, 6.122, 5.293], [6.066, 3.047, 6.099], [3.785, 2.621, 11.804], [5.365, 8.506, 9.752], [0.318, 7.854, 7.704], [0.245, 6.421, 8.478], [2.043, 9.863, 10.194], [8.157, 9.908, 6.17], [5.962, 2.068, 10.117], [4.162, 3.597, 8.156], [10.23, 3.046, 12.017], [8.376, 6.745, 13.502], [7.372, 3.883, 5.575], [3.384, 2.216, 7.758], [7.768, 0.681, 8.311], [3.17, 9.232, 7.062], [5.41, 7.195, 6.303], [4.097, 3.944, 9.69], [8.19, 4.498, 11.402], [2.616, 7.79, 12.428], [5.585, 6.609, 7.818], [2.811, 0.039, 6.169], [4.315, 10.338, 11.145], [9.612, 7.793, 6.583], [8.996, 4.578, 7.459], [4.389, 8.449, 6.371], [5.712, 3.369, 7.671], [1.484, 7.074, 17.695], [3.716, 10.149, 23.385], [9.067, 5.862, 18.896], [5.188, 10.15, 22.0], [0.116, 1.332, 18.341], [2.423, 8.407, 23.757], [7.708, 6.648, 21.806], [8.806, 8.341, 19.715], [9.348, 7.852, 16.932], [7.277, 3.227, 19.39], [7.711, 3.149, 21.807], [6.41, 10.084, 17.929], [3.716, 3.15, 23.388], [6.3, 4.902, 22.292], [1.272, 4.809, 20.095], [3.461, 7.149, 17.809], [5.183, 6.651, 21.998], [10.117, 1.399, 23.808], [10.116, 8.401, 23.81], [2.474, 10.011, 19.715], [6.897, 1.375, 20.145], [0.05, 4.543, 18.654], [9.337, 2.922, 18.965], [9.154, -0.06, 18.406], [2.462, 10.151, 21.799], [4.864, 8.398, 23.813], [1.096, 8.528, 20.147], [8.968, 3.149, 23.388], [1.218, 10.088, 18.041], [1.049, 4.904, 22.286], [3.688, 0.981, 19.043], [1.173, 1.275, 20.08], [6.566, 4.939, 20.136], [1.053, 1.402, 22.285], [-0.068, 6.653, 21.995], [9.516, 5.536, 13.299], [6.303, 1.4, 22.293], [5.465, 2.798, 18.58], [1.392, 3.094, 17.993], [4.873, 0.831, 17.437], [-0.078, 8.543, 18.507], [5.188, 3.151, 22.001], [8.982, 8.185, 13.03], [1.052, 8.402, 22.283], [-0.063, 10.151, 21.994], [10.114, 4.901, 23.81], [4.861, 4.901, 23.814], [4.026, 5.278, 18.058], [1.906, 2.849, 15.999], [8.966, 6.65, 23.388], [7.714, 10.144, 21.807], [6.332, 8.447, 20.195], [6.246, 1.813, 16.31], [5.6, 3.873, 14.638], [7.523, 10.011, 19.659], [2.46, 3.152, 21.804], [8.97, 10.148, 23.387], [7.674, 4.902, 23.761], [7.677, 1.402, 23.762], [8.368, 5.947, 16.862], [2.42, 4.906, 23.757], [3.744, 8.664, 18.941], [-0.231, 5.096, 16.607], [6.301, 8.4, 22.291], [2.456, 6.66, 21.802], [-0.065, 3.152, 21.995], [2.424, 1.403, 23.756], [3.713, 6.652, 23.386], [4.864, 1.4, 23.814], [7.399, 6.812, 19.694], [3.689, 2.404, 16.571], [7.674, 8.4, 23.764], [6.714, 2.108, 14.473], [1.756, 2.223, 14.056], [4.136, 10.118, 15.945], [6.858, 7.009, 17.725], [5.603, 1.096, 13.289], [6.021, 9.842, 12.304], [2.453, 0.727, 12.327], [9.984, 1.481, 14.288], [3.24, 3.321, 19.596], [2.743, 6.39, 13.164], [7.048, 6.47, 12.585], [3.69, 4.347, 13.486], [5.338, 3.997, 16.826], [7.894, 6.72, 15.02], [0.181, 1.655, 16.262], [1.057, 8.171, 12.154], [7.394, 4.249, 17.411], [7.557, 9.182, 16.089], [0.471, 8.142, 14.694], [1.181, 6.46, 15.652], [5.712, 8.75, 14.337]]}, "run_times": ["melt and quench of 2 cells with the learned potential PET-MAD, 64 runs (164 atoms): 2,017 to 5,329 s each on 4 vCPUs (AMD EPYC, Intel Xeon).", "r²SCAN relaxation, 128 runs (164 atoms): 129 to 757 s each on 16 vCPUs (AMD EPYC, Intel Xeon).", "HSE06 single point, 4 runs (164 atoms): 446 to 732 s each on 16 vCPUs (AMD EPYC, Intel Xeon)."]}